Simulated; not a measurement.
{"series": "Core levels after a step on β-Si₃N₄(0001) with 6.0 NH₂ and 6.0 NH per nm²: first M(C₅H₅)(NMe₂)₃ binds at N–H and loses NMe₂ as HNMe₂; and in this step NH₃ replaces the grafted group's NMe₂ with NH₂, releasing HNMe₂", "what_changes": "the central atom M", "about": "These values are gathered from the members' own records, and the series may have further members that aren't given here. A pair of members is compared in the methods that have both. The methods disagree on it if two put it in opposite orders, each by more than any stated margin, and it's otherwise too close to tell if one is within that margin. Signs are counted likewise. A percentage is null where the mean size is within the margin. Agreement between methods doesn't show that they're right.", "quantities": [{"quantity": "N 1s binding energy from the clean face's vacuum level, in eV", "methods_and_checks": ["Plane-wave PAW DFT in VASP 6.6.1, as the difference of total energies with and without a core hole, corrected on a surface for the hole's periodic images. Each functional takes the same structure, which r²SCAN+rVV10 in our DFT code relaxed, mostly from a learned potential's proposal. Each element's binding energies are tied to one measured line, so the functionals' agreement on their size shows little, and it's their changes between members that test them. The runs have a frozen core, and on our test molecules r²SCAN's 2p shifts of Al, Si, P and S were on average 6 to 7% larger than all-electron PySCF's, by up to 0.6 eV, and some metals' were off by as large a share or more. A small shift whose initial- and final-state parts nearly cancel can be off by a larger one. A member with unlike atoms of an element gives the sort that its note names. Unless the quantity names an element, that atom can be of another element from one member to the next, as the one that binds comes first. Outside metals each face has its own zero, its vacuum level, so a change of binding energy between faces includes that of their potentials, and spectra wouldn't show it as it stands. Members can differ in their site and coverage, and their own records have the known errors."], "members": [{"member": "Hf", "note": "1s of N in C7H13HfN2, bonded to 2 H and Hf; its sort is unchecked against measurements", "r²SCAN": 401.38, "HSE06": 401.39, "PBEsol": 401.44}, {"member": "Zr", "note": "1s of N in C7H13N2Zr, bonded to 2 H and Zr; its sort is unchecked against measurements", "r²SCAN": 401.3, "HSE06": 401.3, "PBEsol": 401.36}], "agreement": {"margin": 0.1, "all methods": {"on_each_member's_sign": {"agree": 2, "disagree": 0}, "on_each_pair's_order": {"agree": 0, "disagree": 0, "too_close_to_tell": 1}}, "HSE06 against r²SCAN": {"on_each_member's_sign": {"agree": 2, "disagree": 0}, "on_each_pair's_order": {"agree": 0, "disagree": 0, "too_close_to_tell": 1}, "mean_difference": 0.005, "mean_absolute_difference_as_percent_of_the_mean_size": 0.0, "mean_absolute_difference_in_changes_between_members_as_percent_of_their_mean_size": null}, "PBEsol against r²SCAN": {"on_each_member's_sign": {"agree": 2, "disagree": 0}, "on_each_pair's_order": {"agree": 0, "disagree": 0, "too_close_to_tell": 1}, "mean_difference": 0.06, "mean_absolute_difference_as_percent_of_the_mean_size": 0.0, "mean_absolute_difference_in_changes_between_members_as_percent_of_their_mean_size": null}}}, {"quantity": "C 1s binding energy from the clean face's vacuum level, in eV", "methods_and_checks": ["Plane-wave PAW DFT in VASP 6.6.1, as the difference of total energies with and without a core hole, corrected on a surface for the hole's periodic images. Each functional takes the same structure, which r²SCAN+rVV10 in our DFT code relaxed, mostly from a learned potential's proposal. Each element's binding energies are tied to one measured line, so the functionals' agreement on their size shows little, and it's their changes between members that test them. The runs have a frozen core, and on our test molecules r²SCAN's 2p shifts of Al, Si, P and S were on average 6 to 7% larger than all-electron PySCF's, by up to 0.6 eV, and some metals' were off by as large a share or more. A small shift whose initial- and final-state parts nearly cancel can be off by a larger one. A member with unlike atoms of an element gives the sort that its note names. Unless the quantity names an element, that atom can be of another element from one member to the next, as the one that binds comes first. Outside metals each face has its own zero, its vacuum level, so a change of binding energy between faces includes that of their potentials, and spectra wouldn't show it as it stands. Members can differ in their site and coverage, and their own records have the known errors."], "members": [{"member": "Hf", "note": "1s of C in C7H13HfN2, bonded to H, 2 C and Hf; its sort is unchecked against measurements", "r²SCAN": 288.97, "HSE06": 289.07, "PBEsol": 289.01}, {"member": "Zr", "note": "1s of C in C7H13N2Zr, bonded to H, 2 C and Zr; its sort is unchecked against measurements", "r²SCAN": 288.89, "HSE06": 289.01, "PBEsol": 288.94}], "agreement": {"margin": 0.1, "all methods": {"on_each_member's_sign": {"agree": 2, "disagree": 0}, "on_each_pair's_order": {"agree": 0, "disagree": 0, "too_close_to_tell": 1}}, "HSE06 against r²SCAN": {"on_each_member's_sign": {"agree": 2, "disagree": 0}, "on_each_pair's_order": {"agree": 0, "disagree": 0, "too_close_to_tell": 1}, "mean_difference": 0.11, "mean_absolute_difference_as_percent_of_the_mean_size": 0.0, "mean_absolute_difference_in_changes_between_members_as_percent_of_their_mean_size": null}, "PBEsol against r²SCAN": {"on_each_member's_sign": {"agree": 2, "disagree": 0}, "on_each_pair's_order": {"agree": 0, "disagree": 0, "too_close_to_tell": 1}, "mean_difference": 0.045, "mean_absolute_difference_as_percent_of_the_mean_size": 0.0, "mean_absolute_difference_in_changes_between_members_as_percent_of_their_mean_size": null}}}, {"quantity": "shift from the substrate's own line, of a surface atom that the species has changed, in eV", "methods_and_checks": ["Plane-wave PAW DFT in VASP 6.6.1, as the difference of total energies with and without a core hole, corrected on a surface for the hole's periodic images. Each functional takes the same structure, which r²SCAN+rVV10 in our DFT code relaxed, mostly from a learned potential's proposal. Each element's binding energies are tied to one measured line, so the functionals' agreement on their size shows little, and it's their changes between members that test them. The runs have a frozen core, and on our test molecules r²SCAN's 2p shifts of Al, Si, P and S were on average 6 to 7% larger than all-electron PySCF's, by up to 0.6 eV, and some metals' were off by as large a share or more. A small shift whose initial- and final-state parts nearly cancel can be off by a larger one. A member with unlike atoms of an element gives the sort that its note names. Unless the quantity names an element, that atom can be of another element from one member to the next, as the one that binds comes first. Outside metals each face has its own zero, its vacuum level, so a change of binding energy between faces includes that of their potentials, and spectra wouldn't show it as it stands. Members can differ in their site and coverage, and their own records have the known errors."], "members": [{"member": "Hf", "note": "1s of surface N bonded to H and Si, and to Hf of the species; its sort is unchecked against measurements", "r²SCAN": -0.07, "HSE06": -0.06, "PBEsol": -0.08}, {"member": "Zr", "note": "1s of surface N bonded to H and Si, and to Zr of the species; its sort is unchecked against measurements", "r²SCAN": -0.14, "HSE06": -0.14, "PBEsol": -0.14}], "agreement": {"margin": 0.1, "all methods": {"on_each_member's_sign": {"agree": 1, "disagree": 0, "too_close_to_tell": 1}, "on_each_pair's_order": {"agree": 0, "disagree": 0, "too_close_to_tell": 1}}, "HSE06 against r²SCAN": {"on_each_member's_sign": {"agree": 1, "disagree": 0, "too_close_to_tell": 1}, "on_each_pair's_order": {"agree": 0, "disagree": 0, "too_close_to_tell": 1}, "mean_difference": 0.005, "mean_absolute_difference_as_percent_of_the_mean_size": 4.8, "mean_absolute_difference_in_changes_between_members_as_percent_of_their_mean_size": null}, "PBEsol against r²SCAN": {"on_each_member's_sign": {"agree": 1, "disagree": 0, "too_close_to_tell": 1}, "on_each_pair's_order": {"agree": 0, "disagree": 0, "too_close_to_tell": 1}, "mean_difference": -0.005, "mean_absolute_difference_as_percent_of_the_mean_size": 4.8, "mean_absolute_difference_in_changes_between_members_as_percent_of_their_mean_size": null}}}]}